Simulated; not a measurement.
{"formula": "YAg5Al2", "space_group": "Immm", "property": "optical response and colour of a metal", "method": {"name": "r²SCAN", "program": "dft", "known_error": "In our tests on 21 metals, its reflectance near 633 nm missed the measured one by 4 percentage points in the median, but by 19 to 28 in copper, TiN and AuAl₂, and in an earlier test by 38 in VN."}, "notes": ["The spectrum is that of independent particles, without local fields or spin–orbit coupling. The free electrons' damping isn't calculated, but taken as 0.1 eV. The transitions between bands are smeared by 0.1 eV, and their lifetimes, which would smooth peaks and dips, are left out.", "A reflectance is a flat surface's at normal incidence, and the colour is that of its mirror reflection in daylight. They and ε are means over polarisations. The film is free-standing and has that mean ε, and the sunlight is AM1.5G. The sphere is far smaller than the wavelength, and a value for a range is a mean over photon energy.", "r²SCAN puts the filled d bands of Ag too high, so any transitions from them begin too low, in a true metal by some tenths of an eV.", "The lowest plasmon is taken as the first energy at which ε₁ rises through zero with an ε₂ under 2, or under 5 if that zero is sharp. The strongest peak of energy loss can lie far higher. Over 8 eV ε₁ often grazes zero, so the plasmon can be many eV wide, and another zero could have counted. Its energy hasn't been tested against measurement."], "structure": {"cell": {"a": 3.645, "b": 7.85, "c": 10.604}, "sites": [["Y", "2a", 0, 0, 0], ["Ag", "2d", 0.5, 0, 0.5], ["Ag", "8l", 0, 0.206, 0.3606], ["Al", "4j", 0.5, 0, 0.2466]], "relaxed_in": "r²SCAN", "starting_structure": "a calculated one from the Alexandria database"}, "values": {"unscreened_plasma_energy_of_free_electrons_eV": 5.49, "least_unscreened_plasma_energy_over_polarisations_eV": 4.94, "polarisation_of_plasmon_and_onset": "along a", "lowest_plasmon_eV": 10.31, "interband_onset_eV": null, "reflectance_percent": {"450 nm": 45, "550 nm": 58, "633 nm": 68, "650 nm": 70}, "permittivity_at_633_nm": {"ε1": -9.5, "ε2": 8.7}, "interband_ε2": {"0.5 eV": 93, "0.75 eV": 47, "1 eV": 29, "1.25 eV": 23, "1.5 eV": 15, "2 eV": 8.2, "3 eV": 8.5, "5 eV": 5.3}, "plasmonic_quality_−ε1/ε2_at_633_nm": 1.1, "colour_CIELAB": {"L*": 81, "a*": 4, "b*": 13, "C*": 14}, "sunlight_absorbed_by_an_opaque_piece_percent": 31, "daylight_through_a_10_nm_film_percent": 43, "width_of_hyperbolic_range_eV": 0.0, "absorption_of_a_small_sphere_in_water_um2_per_um3": {"400 to 700 nm": 27, "700 to 1350 nm": 3.9}, "mean_interband_ε2_from_800_to_2500_nm": 37}, "ground_state": {"method": "r²SCAN", "program": "dft", "energy_above_hull_meV_per_atom": 105, "magnetic_order": "none"}, "notes_on_the_results": {"notes": ["The free electrons' plasma energy is 5.49 eV (6.1 along a, 4.9 along b and 5.4 along c). The plasmon is given for light polarised along a, where the crystal conducts best. With the transitions between bands, the lowest plasmon lies at 10.31 eV, where that polarisation's ε₁ rises through zero and ε₂, with the free electrons' part, is 1.3.", "For light polarised along a, the ε₂ of the transitions between bands is already over 1 at 0.3 eV, the lowest energy that is looked at, so no onset is given. A clear window, in which it stays under 1 just above the plasmon, is looked for only where the plasmon lies under 5 eV.", "At 633 nm, by axis, ε is −12 + 8.9i along a, −10 + 8.0i along b and −6.4 + 9.3i along c. Depending on the polarisation, it reflects 73% along a, 71% along b and 60% along c, a contrast of 13 points.", "The absorption of a small sphere of it in water has no strong, clear peak between 0.5 and 5 eV, but rises to 98 μm² per μm³ by 5 eV. The sphere's plasmon needs ε₁ near −3.5 and a small ε₂.", "From 2.78 eV to 3.19 eV, ε₁ is negative for one polarisation and positive for another, and that is the widest of several such stretches. But to count as hyperbolic it has to be larger in size than ε₂ in both, and no such range is 0.05 eV wide. Within that stretch it comes nearest at 3.00 eV, where ε is −3.8 + 7.6i along a, 1.5 + 8.5i along b and −1.1 + 9.7i along c."]}, "run_times": {"this_property": ["r²SCAN single point with independent-particle optics (8 atoms, 400 k-points, 100-point k-mesh for the optics, 109 bands, k·p interpolation between the k-points): 98 s on 4 vCPUs (Intel Xeon)."]}}